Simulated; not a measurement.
{"formula": "ZrTi3S6", "space_group": "P-31c", "property": "altermagnetism and spin splitting", "method": {"name": "r²SCAN", "program": "dft", "known_error": "Its classing of a given order agreed with a second analysis for all 137 antiferromagnets in our tests, so it is as sure as the calculated order and structure."}, "notes": ["The remaining notes are on the crystal's structure and ground state.", "Without a U, r²SCAN can turn an insulating sulfide or selenide with moments into a metal, as r²SCAN did GaV₄S₈ in our tests, though most such metals had no gap in HSE06 either."], "caution": "Some of these results are doubtful; see the notes after them.", "structure": {"cell": {"a": 6.02, "c": 12.134}, "sites": [["Zr", "2c", "1/3", "2/3", 0.25], ["Ti", "2b", 0, 0, 0], ["Ti", "4f", "1/3", "2/3", -0.0003], ["S", "12i", 0.0018, 0.3326, 0.6191]], "relaxed_in": "r²SCAN", "starting_structure": "a calculated one from the Open Quantum Materials Database"}, "values": {"is_altermagnet": false, "largest_spin_moment_within_a_sphere_μB": 0.6, "best_other_order_less_best_altermagnet_meV_per_magnetic_atom": -3.8}, "ground_state": {"method": "r²SCAN", "program": "dft", "energy_above_hull_meV_per_atom": 40, "magnetic_order": "antiferromagnetic"}, "notes_on_the_results": {"notes": ["In the calculated order, spins are opposed in 1/3 of the Ti1–Ti2 pairs at 3.48 Å and in 2/3 of the Ti2–Ti2 pairs at 3.48 Å. An element's sites are numbered as they come in the structure. The real crystal's pattern can be another.", "It isn't an altermagnet, since a translation takes one spin's atoms to the other's, which makes the two spins' bands the same at every k-point. Of the orders that were searched, the best altermagnet lies within 4 meV per Ti of it, which is too close to rank. That compares the best order of each sort on the structure and k-points of the search's rougher runs, and so leaves out what each gains by relaxing.", "The remaining notes are on the crystal's structure and ground state.", "DFT often gives a metal weak moments that the real one lacks, so this one's may not be real.", "In its magnetic order, a distortion strains the crystal by up to 0.2% and shifts atoms by up to 0.07 Å, which is averaged out in the structure that is given."]}}